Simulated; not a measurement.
{"formula": "HfNbB2", "space_group": "Amm2", "property": "optical response and colour of a metal", "method": {"name": "r²SCAN", "program": "dft", "known_error": "In our tests on 21 metals, its reflectance near 633 nm missed the measured one by 4 percentage points in the median, but by 19 to 28 in copper, TiN and AuAl₂, and in an earlier test by 38 in VN."}, "notes": ["The spectrum is that of independent particles, without local fields or spin–orbit coupling. The free electrons' damping isn't calculated, but taken as 0.1 eV. The transitions between bands are smeared by 0.1 eV, and their lifetimes, which would smooth peaks and dips, are left out.", "A reflectance is a flat surface's at normal incidence, and the colour is that of its mirror reflection in daylight. They and ε are means over polarisations. The film is free-standing and has that mean ε, and the sunlight is AM1.5G. The sphere is far smaller than the wavelength, and a value for a range is a mean over photon energy.", "The lowest plasmon is taken as the first energy at which ε₁ rises through zero with an ε₂ under 2, or under 5 if that zero is sharp. The strongest peak of energy loss can lie far higher. Over 8 eV ε₁ often grazes zero, so the plasmon can be many eV wide, and another zero could have counted. Its energy hasn't been tested against measurement."], "structure": {"cell": {"a": 3.172, "b": 3.387, "c": 9.029}, "sites": [["Hf", "2a", 0, 0, 0], ["Nb", "2b", 0.5, 0, 0.2883], ["B", "2a", 0, 0, 0.7062], ["B", "2b", 0.5, 0, 0.5964]], "relaxed_in": "r²SCAN", "starting_structure": "a calculated one from the Materials Project"}, "values": {"unscreened_plasma_energy_of_free_electrons_eV": 4.86, "least_unscreened_plasma_energy_over_polarisations_eV": 3.44, "polarisation_of_plasmon_and_onset": "along a", "lowest_plasmon_eV": 21.42, "interband_onset_eV": null, "reflectance_percent": {"450 nm": 42, "550 nm": 47, "633 nm": 52, "650 nm": 52}, "permittivity_at_633_nm": {"ε1": 5.4, "ε2": 19}, "interband_ε2": {"0.5 eV": 11, "0.75 eV": 13, "1 eV": 13, "1.25 eV": 15, "1.5 eV": 19, "2 eV": 18, "3 eV": 14, "5 eV": 13}, "colour_CIELAB": {"L*": 74, "a*": 2, "b*": 6, "C*": 6}, "sunlight_absorbed_by_an_opaque_piece_percent": 48, "daylight_through_a_10_nm_film_percent": 26, "width_of_hyperbolic_range_eV": 0.15, "absorption_of_a_small_sphere_in_water_um2_per_um3": {"400 to 700 nm": 14, "700 to 1350 nm": 4.6}, "mean_interband_ε2_from_800_to_2500_nm": 14}, "ground_state": {"method": "r²SCAN", "program": "dft", "energy_above_hull_meV_per_atom": 8, "magnetic_order": "none"}, "notes_on_the_results": {"notes": ["The free electrons' plasma energy is 4.86 eV (6.7 along a, 3.7 along b and 3.4 along c). The plasmon is given for light polarised along a, where the crystal conducts best. That polarisation's ε₁ first rises through zero at 2.28 eV, but with an ε₂ of 9.8 that is too damped to count as a plasmon. The lowest zero that is sharp, or has little loss, is the plasmon at 21.42 eV.", "Up to 8 eV, the mean ε₂ of the transitions between bands has a local peak of 20 at 1.7 eV. For light polarised along a, the ε₂ of the transitions between bands is already over 1 at 0.3 eV, the lowest energy that is looked at, so no onset is given. A clear window, in which it stays under 1 just above the plasmon, is looked for only where the plasmon lies under 5 eV.", "At 633 nm, by axis, ε is −3.8 + 13i along a, 11 + 23i along b and 8.9 + 22i along c. Depending on the polarisation, it reflects 53% along a, 51% along b and 51% along c, a contrast of 2 points.", "The absorption of a small sphere of it in water has no strong, clear peak between 0.5 and 5 eV, but rises to 37 μm² per μm³ by 5 eV. The sphere's plasmon needs ε₁ near −3.5 and a small ε₂.", "From 0.97 eV to 1.12 eV the crystal is hyperbolic: ε₁ is negative for one polarisation and positive for another, and in both larger in size than ε₂. The loss matters least at 1.05 eV, where ε is −23 + 19i along a, 14 + 13i along b and 16 + 14i along c. Its lower end is set by the positive ε₁, and just beyond it ε is 14 + 14i along c. Its upper end is set by the negative ε₁, and just beyond it ε is −18 + 18i along a."]}, "run_times": {"this_property": ["r²SCAN single point with independent-particle optics (4 atoms, 1,200 k-points, 600-point k-mesh for the optics, 50 bands, k·p interpolation between the k-points): 41 s on 4 vCPUs (AMD EPYC)."]}}